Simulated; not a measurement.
{"formula": "PbThTe3", "space_group": "P2_1/m", "property": "relaxed structure and formation energy", "method": {"name": "r²SCAN+rVV10", "program": "our DFT code"}, "notes": ["A learned potential took the relaxation's first steps, and DFT finished it. No distortion of lower symmetry was looked for, except any that an order of spins or orbitals brings, so the crystal may be unstable against one.", "The values with spin–orbit coupling rest on a further run, with no atom moved. All the others leave it out. In our tests on ThN and ThTe, the coupling raised the formation energy by 0.01 eV per atom in our DFT code, but by 0.06 and 0.03 in VASP.", "The hull is built from a list of measured and predicted phases of these elements, in the same method. Most of those were relaxed by a learned potential and then loosely by DFT, which in a few left the potential's cell as it was.", "In our tests the cohesive energies of Th to Cm missed by up to 1 eV per atom.", "Without spin–orbit coupling, which lowers free atoms of Tl, Pb, Bi and Po, the cohesive energy is too high.", "A label such as Te1 counts that element's sites, in the structure's order.", "The formation energy is relative to fcc Pb, fcc Th and trigonal Te.", "Our list of phases has no other structure of this formula, so none was compared.", "Thorium has no stable isotope, so this crystal is radioactive.", "Its two gaps alone don't show whether spin–orbit coupling has inverted the bands.", "Without spin–orbit coupling, the gap in r²SCAN+rVV10 of a compound of Pb, Bi or Po can be far wider than the real one, as it is in PbTe and Bi₂Te₃.", "With spin–orbit coupling a gap in r²SCAN+rVV10 is usually too narrow, unless the bands are inverted, so it needn't be nearer the real one than the gap without."], "values": {"formation_energy_eV_per_atom": -1.031, "energy_above_hull_meV_per_atom": 19, "cohesive_energy_eV_per_atom": 4.42, "band_gap_eV": 0.89, "gap_is_direct": false, "least_direct_gap_eV": 0.92, "density_g_per_cm3": 7.92, "volume_Å3_per_atom": 34.49, "magnetic_order": "none", "formation_energy_with_spin_orbit_eV_per_atom": -0.992, "band_gap_with_spin_orbit_eV": 0.64, "least_direct_gap_with_spin_orbit_eV": 0.77, "dimensions_of_bonding": 3, "is_polar": false, "nearest_neighbours_Å": {"Pb–Te": 3.1, "Th–Te": 3.18}, "neighbours": {"Pb": "6 Te at 3.10 to 3.46 Å", "Th": "8 Te at 3.18 to 3.32 Å", "Te1": "3 Pb (1 at 3.10 and 2 at 3.27 Å) and 2 Th at 3.26 Å", "Te2": "2 Pb at 3.24 Å and 3 Th (2 at 3.28 and 1 at 3.32 Å)", "Te3": "3 Th (2 at 3.18 and 1 at 3.24 Å) and 1 Pb at 3.46 Å"}, "lowest_mixture_of_other_formulas": [{"formula": "ThTe2", "space_group": "Pnma", "share_of_atoms": 0.6, "formation_energy_eV_per_atom": -1.425, "structure_is_by_analogy": true}, {"formula": "PbTe", "space_group": "Fm-3m", "share_of_atoms": 0.4, "formation_energy_eV_per_atom": -0.489, "structure_is_from": "the Materials Project"}], "energy_above_that_mixture_meV_per_atom": 19}, "structure": {"cell": {"a": 8.766, "b": 4.384, "c": 9.622, "beta": 111.15}, "sites": [["Pb", "2e", 0.0528, 0.25, 0.2942], ["Th", "2e", 0.5168, 0.25, 0.24], ["Te", "2e", 0.1889, 0.25, 0.6398], ["Te", "2e", 0.6557, 0.25, 0.6098], ["Te", "2e", 0.6884, 0.25, 0.9924]], "relaxed_in": "r²SCAN+rVV10", "before_relaxation": {"source": "a calculated one from the Alexandria database", "space_group": "P2_1/m", "cell": {"a": 8.852, "b": 4.408, "c": 9.683, "beta": 111.39}, "sites": [["Pb", "2e", 0.0532, 0.25, 0.2952], ["Th", "2e", 0.5166, 0.25, 0.2392], ["Te", "2e", 0.1915, 0.25, 0.6409], ["Te", "2e", 0.6536, 0.25, 0.6093], ["Te", "2e", 0.6858, 0.25, 0.9923]]}}, "notes_on_the_results": {"notes": ["Through its 6 Te, Pb shares a face with 1 Th, edges with 4 Pb and 3 Th, and corners with 6 Th. Through its 8 Te, Th shares faces with 1 Pb and 2 Th, edges with 3 Pb and 4 Th, and corners with 6 Pb.", "No moments survive from a start with parallel spins.", "The band gap is indirect, from Γ to a point near k = (0.17, 0, 0.07). At their nearest, the two edges' k-points lie 0.16 Å⁻¹ apart. The least direct gap lies at Γ. Here k is in the reciprocal axes of the conventional cell."], "on_the_method": {"known_error": "On compounds with a large volume per atom in our tests, it missed measured formation enthalpies by 0.06 eV per atom and volumes by 1.7% on average. Its competing phases and elements may have used any of our builds. Put on one zero, their energies agreed within 0.13 meV per atom in nine of ten, but about one magnetic run in fifty ended in another state."}}, "run_times": {"relaxation_and_ground_state": ["The learned potential PET-MAD, first guess at the structure, which DFT may not use (10 atoms): 17 s on 4 vCPUs (AMD EPYC).", "Our DFT code, r²SCAN+rVV10 single point, 2 runs (10 atoms): 11 s (36 k-points) and 27 s (32 k-points, spin-polarised) on 4 vCPUs (Intel Xeon).", "Our DFT code, r²SCAN+rVV10 single point, 2 runs (10 atoms): 10 s (120 k-points) and 16 s (144 k-points) on 16 vCPUs (Intel Xeon).", "Our DFT code, r²SCAN+rVV10 relaxation (10 atoms, 60 k-points, 8 steps): 22 s on 16 vCPUs (Intel Xeon).", "Our DFT code, r²SCAN+rVV10 single point with band energies (10 atoms, 72 k-points, bands at 120 k-points): 25 s on 16 vCPUs (Intel Xeon).", "Our DFT code, r²SCAN+rVV10 single point with band energies, 2 runs (10 atoms, 72 k-points): 17 s (bands at 10 k-points) and 30 s (bands at 15 k-points) on 4 vCPUs (Intel Xeon).", "Our DFT code, r²SCAN+rVV10+SOC single point with band energies, 2 runs (10 atoms, 36 k-points): 17 s (with a search for the band edges over many further k-points) and 19 s (bands at 12 k-points) on 16 vCPUs (Intel Xeon).", "Together these used 36 vCPU-minutes."]}}